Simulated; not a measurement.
{"formula": "MoPd4Pt3", "space_group": "Pmmn", "property": "relaxed structure and formation energy", "method": {"name": "r²SCAN", "program": "dft", "known_error": "On alloys and other crystals with few anions or none in our tests, it missed measured formation enthalpies by 0.05 eV per atom and volumes by 1.5% on average. Its competing phases and elements may have used any of our builds. Put on one zero, their energies agreed within 0.13 meV per atom in nine of ten, but about one magnetic run in fifty ended in another state."}, "notes": ["A learned potential took the relaxation's first steps, and DFT finished it. No distortion of lower symmetry was looked for, except any that an order of spins or orbitals brings, so the crystal may be unstable against one.", "The values with spin–orbit coupling rest on a further run, with no atom moved. All the others leave it out.", "The hull is built from a list of measured and predicted phases of these elements, in the same method. Most of those were relaxed by a learned potential and then loosely by DFT, which in a few left the potential's cell as it was.", "In our tests the cohesive energies of 22 transition metals missed by 0.4 eV per atom on average, and a compound carries its elements' errors in proportion.", "The states at the Fermi level are averaged over about 0.1 eV.", "A label such as Pd1 counts that element's sites, in the structure's order.", "The formation energy is relative to bcc Mo, fcc Pd (ferromagnetic in r²SCAN, unlike the real metal; the moments lower that metal by about 10 meV per Pd atom) and fcc Pt.", "Our list of phases has no other structure of this formula, so none was compared."], "values": {"formation_energy_eV_per_atom": -0.17, "energy_above_hull_meV_per_atom": 6, "cohesive_energy_eV_per_atom": 5.05, "band_gap_eV": 0.0, "states_at_fermi_level_per_eV_per_atom": 0.88, "unenhanced_sommerfeld_coefficient_mJ_per_K2_per_mol_of_atoms": 2.06, "density_g_per_cm3": 15.29, "volume_Å3_per_atom": 15.03, "magnetic_order": "none", "formation_energy_with_spin_orbit_eV_per_atom": -0.164, "band_gap_with_spin_orbit_eV": 0.0, "states_at_fermi_level_with_spin_orbit_per_eV_per_atom": 0.9, "dimensions_of_bonding": 3, "is_polar": false, "nearest_neighbours_Å": {"Mo–Pt": 2.71, "Pd–Pt": 2.71, "Pd–Pd": 2.77}, "neighbours": {"Mo": "8 Pt (2 at 2.71, 4 at 2.75 and 2 at 2.76 Å) and 4 Pd (2 at 2.76 and 2 at 2.78 Å) [cuboctahedron]", "Pd1": "8 Pd (2 at 2.77 and 6 at 2.79 Å) and 4 Pt (2 at 2.79 and 2 at 2.81 Å) [cuboctahedron]", "Pd2": "2 Pt at 2.71 Å, 2 Mo at 2.76 Å and 8 Pd (4 at 2.77, 2 at 2.79 and 2 at 2.83 Å) [cuboctahedron]", "Pd3": "3 Pt (2 at 2.75 and 1 at 2.79 Å), 8 Pd (3 at 2.77, 4 at 2.79 and 1 at 2.83 Å) and 1 Mo at 2.78 Å [cuboctahedron]", "Pt1": "2 Mo at 2.71 Å, 6 Pt (2 at 2.72 and 4 at 2.81 Å) and 4 Pd at 2.79 Å [cuboctahedron]", "Pt2": "4 Pd (1 at 2.71, 2 at 2.75 and 1 at 2.81 Å), 5 Pt (1 at 2.72, 2 at 2.75 and 2 at 2.81 Å) and 3 Mo (2 at 2.75 and 1 at 2.76 Å) [cuboctahedron]"}, "shortest_distances_of_other_pairs_Å": {"Mo–Mo": 3.92}, "lowest_mixture_of_other_formulas": [{"formula": "MoPd3Pt3", "space_group": "P6_3/m", "share_of_atoms": 0.875, "formation_energy_eV_per_atom": -0.201, "structure_is_from": "OQMD"}, {"formula": "Pd", "share_of_atoms": 0.125}], "energy_above_that_mixture_meV_per_atom": 6}, "structure": {"origin_choice": 2, "cell": {"a": 3.919, "b": 7.882, "c": 7.784}, "sites": [["Mo", "2a", 0.25, 0.25, 0.1193], ["Pd", "2a", 0.25, 0.25, 0.6243], ["Pd", "2b", 0.25, 0.75, 0.6314], ["Pd", "4e", 0.25, 0.0018, 0.3723], ["Pt", "2b", 0.25, 0.75, 0.1212], ["Pt", "4e", 0.25, 0.5048, 0.8761]], "relaxed_in": "r²SCAN", "before_relaxation": {"source": "a calculated one from the Alexandria database", "space_group": "Pmmn", "origin_choice": 2, "cell": {"a": 3.948, "b": 7.936, "c": 7.874}, "sites": [["Mo", "2a", 0.25, 0.25, 0.12], ["Pd", "2a", 0.25, 0.25, 0.6251], ["Pd", "2b", 0.25, 0.75, 0.6313], ["Pd", "4e", 0.25, 0.0017, 0.3718], ["Pt", "2b", 0.25, 0.75, 0.1208], ["Pt", "4e", 0.25, 0.5049, 0.8766]]}}, "notes_on_the_results": {"notes": ["The relaxed crystal is itself among the listed phases, one from Alexandria.", "No lower state came from starting with parallel or opposed spins."]}, "run_times": {"relaxation_and_ground_state": ["The learned potential PET-MAD, first guess at the structure, which DFT may not use (16 atoms): 11 s on 4 vCPUs (Intel Xeon).", "r²SCAN single point, 3 runs (16 atoms): from 14 s (192 k-points, light settings) to 28 s (160 k-points, light settings) on 4 vCPUs, summing to 68 s.", "r²SCAN single point, 17 runs: from 9 s to 41 s (both of those: 16 atoms, 160 k-points, spin-polarised, light settings) on 16 vCPUs, summing to 5.7 min.", "r²SCAN relaxation, 2 runs (16 atoms): 16 s (400 k-points, 4 steps) and 24 s (160 k-points, 5 steps) on 16 vCPUs.", "r²SCAN single point with band energies (16 atoms, 192 k-points, bands at 190 k-points): 22 s on 16 vCPUs (Intel Xeon).", "r²SCAN single point with density of states (16 atoms, 72 k-points, 576-point k-mesh for the density of states): 24 s on 16 vCPUs (Intel Xeon).", "r²SCAN+SOC single point with density of states (16 atoms, 72 k-points, 576-point k-mesh for the density of states): 36 s on 16 vCPUs (AMD EPYC).", "Together these used 2.2 vCPU-hours."]}}